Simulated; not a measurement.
{"formula": "Ni3TiTe4", "space_group": "P-43m", "property": "optical response and colour of a metal", "method": {"name": "r²SCAN", "program": "dft", "known_error": "In our tests on 21 metals, its reflectance near 633 nm missed the measured one by 4 percentage points in the median, but by 19 to 28 in copper, TiN and AuAl₂, and in an earlier test by 38 in VN."}, "notes": ["The spectrum is that of independent particles, without local fields or spin–orbit coupling. The free electrons' damping isn't calculated, but taken as 0.1 eV. The transitions between bands are smeared by 0.1 eV, and their lifetimes, which would smooth peaks and dips, are left out.", "A reflectance is a flat surface's at normal incidence, and the colour is that of its mirror reflection in daylight. They and ε are means over polarisations. The film is free-standing and has that mean ε, and the sunlight is AM1.5G. The sphere is far smaller than the wavelength, and a value for a range is a mean over photon energy. The dip is the lowest clear local minimum from 390 to 750 nm, and its place is only rough.", "The lowest plasmon is taken as the first energy at which ε₁ rises through zero with an ε₂ under 2, or under 5 if that zero is sharp. The strongest peak of energy loss can lie far higher."], "values": {"unscreened_plasma_energy_of_free_electrons_eV": 2.73, "lowest_plasmon_eV": 3.93, "interband_onset_eV": null, "width_of_clear_window_above_plasmon_eV": 0.0, "reflectance_percent": {"450 nm": 44, "550 nm": 31, "633 nm": 35, "650 nm": 36}, "permittivity_at_633_nm": {"ε1": 2.4, "ε2": 8.3}, "dip_in_reflectance": {"wavelength_nm": 540, "reflectance_percent": 30}, "interband_ε2": {"0.5 eV": 44, "0.75 eV": 31, "1 eV": 27, "1.25 eV": 9.3, "1.5 eV": 5.0, "2 eV": 8.2, "3 eV": 10, "5 eV": 8.0}, "colour_CIELAB": {"L*": 64, "a*": 8, "b*": -11, "C*": 14}, "sunlight_absorbed_by_an_opaque_piece_percent": 52, "daylight_through_a_10_nm_film_percent": 47, "absorption_of_a_small_sphere_in_water_um2_per_um3": {"400 to 700 nm": 18, "700 to 1350 nm": 12}, "mean_interband_ε2_from_800_to_2500_nm": 21}, "structure": {"cell": {"a": 5.719}, "sites": [["Ni", "3c", 0, 0.5, 0.5], ["Ti", "1b", 0.5, 0.5, 0.5], ["Te", "4e", 0.2355, 0.2355, 0.2355]], "relaxed_in": "r²SCAN", "starting_structure": "a calculated one from the Alexandria database"}, "ground_state": {"method": "r²SCAN", "program": "dft", "energy_above_hull_meV_per_atom": 93, "magnetic_order": "none"}, "notes_on_the_results": {"notes": ["The mean ε₁ first rises through zero at 1.51 eV, but with an ε₂ of 5.2 that is too damped to count as a plasmon. The lowest zero that is sharp, or has little loss, is the plasmon at 3.93 eV.", "Up to 8 eV, the mean ε₂ of the transitions between bands has local peaks of 14 at 2.8 eV and 8.3 at 4.8 eV. It is already over 1 at 0.3 eV, the lowest energy that is looked at, so no onset is given. It is over 1 at the plasmon, so no clear window, in which it would stay under 1, opens there.", "Between 0.5 and 5 eV, a small sphere of it in water absorbs with its most prominent peak at 3.75 eV, where its cross-section for each volume is 87 μm² per μm³ and ε is −1.6 + 3.6i. The sphere's plasmon needs ε₁ near −3.5 and a small ε₂."]}, "run_times": {"this_property": ["r²SCAN single point with independent-particle optics (8 atoms, 500 k-points, 139 bands, k·p interpolation between the k-points): 83 s on 4 vCPUs (Intel Xeon)."]}}